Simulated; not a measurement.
{"formula": "C8H13ClN2O4Pd", "space_group": "P2_1/m", "property": "spin–orbit splittings at the band edges", "method": {"name": "r²SCAN with spin–orbit coupling", "program": "dft", "known_error": "In our tests on 11 semiconductors with no atom heavier than tellurium, r²SCAN's split-off energies were typically 5% under the measured ones (in Carrier and Wei, arXiv:cond-mat/0403409), while its gaps are usually too narrow, and its spin splittings have had only one test against measurement (Sakano et al., arXiv:1205.3005)."}, "notes": ["The bands, and so the gap, were made self-consistent with spin–orbit coupling, with no atom moved.", "The crystal has an inversion, which with time reversal keeps every level twofold, so no band's spins are split.", "Coordinates of k are in the reciprocal axes of the conventional cell.", "The remaining notes are on the crystal's structure and ground state.", "In a crystal of molecules, the gap in r²SCAN+rVV10 was typically 35 to 45% narrower than by G₀W₀ in our tests."], "structure": {"cell": {"a": 7.194, "b": 10.388, "c": 8.102, "beta": 96.28}, "sites": [["N", "4f", 0.0824, 0.1088, 0.2176], ["H", "2e", 0.4138, 0.25, 0.4594], ["H", "4f", 0.077, 0.6322, 0.3936], ["H", "4f", 0.1948, 0.646, 0.0534], ["H", "4f", 0.2429, 0.5441, 0.5434], ["H", "4f", 0.3032, 0.5207, 0.949], ["H", "4f", 0.4067, 0.5762, 0.147], ["H", "4f", 0.5005, 0.6647, 0.7053], ["Pd", "2e", 0.9532, 0.25, 0.3397], ["C", "2e", 0.5206, 0.25, 0.3729], ["C", "2e", 0.7095, 0.25, 0.4699], ["C", "4f", 0.1676, 0.0356, 0.1506], ["C", "4f", 0.1858, 0.6356, 0.4977], ["C", "4f", 0.2752, 0.5572, 0.0702], ["O", "2e", 0.073, 0.25, 0.8441], ["O", "2e", 0.3858, 0.25, 0.9715], ["O", "4f", 0.3069, 0.1358, 0.7205], ["Cl", "2e", 0.2682, 0.25, 0.8146]], "relaxed_in": "r²SCAN+rVV10", "starting_structure": "a measured one from the Crystallography Open Database"}, "values": {"r²SCAN_gap_without_the_coupling_eV": 4.14, "r²SCAN_gap_with_the_coupling_eV": 4.1, "valence_top_at": "near k = (0.5, 0, −0.33)", "conduction_bottom_at": "zone-boundary point k = (0, 0, 0.5)", "valence_spin_splitting_meV": 0, "valence_spin_splitting_coefficient_α_eV_Å": 0, "conduction_spin_splitting_meV": 0, "conduction_spin_splitting_coefficient_α_eV_Å": 0}, "ground_state": {"method": "r²SCAN+rVV10", "program": "dft", "energy_above_hull_meV_per_atom": 542, "magnetic_order": "none"}, "notes_on_the_results": {"notes": ["Without the coupling, neither edge is a threefold level that lies clear of the other bands, so no split-off energy is given.", "The remaining notes are on the crystal's structure and ground state.", "Its volume ends 6% smaller than in the measured structure from which it began. The calculation leaves out thermal and zero-point expansion."]}, "run_times": {"this_property": ["r²SCAN single point, 2 runs (58 atoms): 7 s (16 k-points) and 16 s (72 k-points) on 16 vCPUs (AMD EPYC).", "r²SCAN single point with band energies, 2 runs (58 atoms, 16 k-points): 15 s (bands at 51 k-points) and 26 s (bands at 69 k-points) on 16 vCPUs.", "r²SCAN+SOC single point with band energies (58 atoms, 16 k-points, with a search for the band edges over many further k-points): 26 s on 16 vCPUs (AMD EPYC).", "Together these used 24 vCPU-minutes."]}}